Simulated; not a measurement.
{"formula": "MnAl2(PO4)2(OH)2·8H2O", "space_group": "P-1", "property": "band gap and magnetic moments under pressure", "method": {"name": "r²SCAN+U (U = 1.7 eV on Mn), from cells of slightly less and more volume with the shape and atoms relaxed, at 0 K", "program": "dft", "known_error": "In our tests of r²SCAN on nine mostly stiff crystals without moments, the gap's dE/d ln V was on average 1.0 eV from the measured one and its dE/dP 7 meV per GPa, though a soft crystal's error per GPa can be many times that, and those tests say nothing of a magnet's slopes."}, "notes": ["The remaining notes are on the crystal's structure and ground state.", "In our tests on oxides of divalent Mn or Ni, the gap in r²SCAN with a U was mostly too narrow, by up to 1.8 eV.", "r²SCAN+U can choose the wrong magnetic order, or give one to a crystal that really has none."], "caution": "Some of these results are doubtful; see the notes after them.", "values": {"gap_slope_with_pressure_meV_per_GPa": null, "gap_slope_with_log_volume_eV": null, "least_direct_gap_slope_with_log_volume_eV": null, "log_moment_slope_with_log_volume": 0.0, "hydrostatic_bulk_modulus_GPa": 56.5}, "structure": {"cell": {"a": 5.234, "b": 6.934, "c": 10.328, "alpha": 96.74, "beta": 101.66, "gamma": 110.38}, "sites": [["Mn", "1a", 0, 0, 0], ["Al", "1f", 0.5, 0, 0.5], ["Al", "1h", 0.5, 0.5, 0.5], ["H", "2i", 0.0855, 0.6537, 0.813], ["H", "2i", 0.09, 0.5769, 0.264], ["H", "2i", 0.1682, 0.6726, 0.5116], ["H", "2i", 0.1941, 0.4059, 0.9505], ["H", "2i", 0.3158, 0.4951, 0.72], ["H", "2i", 0.3055, 0.9306, 0.2064], ["H", "2i", 0.3247, 0.4239, 0.1029], ["H", "2i", 0.3901, 0.3022, 0.6712], ["H", "2i", 0.463, 0.0153, 0.8713], ["P", "2i", 0.0123, 0.9222, 0.6636], ["O", "2i", 0.0848, 0.51, 0.8026], ["O", "2i", 0.0937, 0.905, 0.8123], ["O", "2i", 0.129, 0.2988, 0.4274], ["O", "2i", 0.1872, 0.9579, 0.352], ["O", "2i", 0.2609, 0.331, 0.0155], ["O", "2i", 0.2856, 0.0439, 0.6244], ["O", "2i", 0.3317, 0.9225, 0.1147], ["O", "2i", 0.3559, 0.7095, 0.497], ["O", "2i", 0.4574, 0.4582, 0.682]], "relaxed_in": "r²SCAN+U (U = 1.7 eV on Mn)", "starting_structure": "a calculated one from the Materials Project"}, "ground_state": {"method": "r²SCAN+U", "program": "dft", "energy_above_hull_meV_per_atom": 1, "band_gap_eV": 4.18, "magnetic_order": "ferromagnetic", "kind_of_order_is_decided_in_this_method": false}, "notes_on_the_results": {"notes": ["With 2% less and more volume (steps of 0.02 in ln V), and the shape and atoms relaxed, in the same magnetic order, the pressure changes by +1.21 and −1.05 GPa, which is a bulk modulus of 56.5 GPa. Each 1% of volume changes a by 0.19%, b by 0.33% and c by 0.40%, and the angles too.", "The r²SCAN+U gap changes by −13 meV when squeezed and by +23 meV when stretched. Those make no single slope. The squeezed side alone gives a dE/d ln V of 0.67 eV and the stretched side 1.13, and neither counts as a result.", "The least direct gap changes by −16 meV when squeezed and by +25 meV when stretched. Those make no single slope. The squeezed side alone gives a dE/d ln V of 0.80 eV and the stretched side 1.23, and neither counts as a result.", "The integral of the spin density's size, which is 0.12 μB per atom, changes by 0.00% when squeezed and by 0.00% when stretched, so d ln m/d ln V is 0.00. The net moment doesn't change.", "The remaining notes are on the crystal's structure and ground state.", "The magnetic order is undecided, since the lowest states are too close to rank with confidence.", "The gap depends on the order: in r²SCAN+U and on the same k-points, another state, with opposed spins and no net moment, has a gap that is 0.07 eV wider."]}, "run_times": {"this_property": ["r²SCAN+U relaxation in a fixed cell, 11 runs (41 atoms, 126 k-points, spin-polarised): from 42 s (1 step) to 2.6 min (8 steps) on 16 vCPUs (AMD EPYC), summing to 20 min.", "r²SCAN+U single point with band energies, 3 runs (41 atoms, 126 k-points, bands at 37 k-points, spin-polarised): 32 to 65 s each on 16 vCPUs (AMD EPYC), summing to 2.4 min.", "Together these used 6.0 vCPU-hours."]}}